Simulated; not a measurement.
{"material": "GaN with Be on 25% of the cation sites and Hf on 25% of the cation sites, stress-free", "wanted": "its permittivity, stiffness and piezoelectric constants", "series": ["GaN with 12 X on cation sites and 12 Hf on cation sites, in a cell of 48 formula units, stress-free: the element X changes", "GaN with 12 Be on cation sites and 12 X on cation sites, in a cell of 48 formula units, stress-free: the element X changes", "GaN with n Be on cation sites and n Hf on cation sites, in a cell of 48 formula units, stress-free: the number n changes"], "method": "Plane-wave PAW DFT in our DFT code, at 0 K, in a neutral periodic cell of 48 formula units, Ga24Be12Hf12N48, with a smooth cutoff centred at 570 eV (510 in HSE06). Structures were searched with the learned potential PET-MAD, and relaxed on the forces of r²SCAN+rVV10. The cations are in one fixed quasi-random arrangement. The cell's a and c are relaxed, and it keeps its hexagonal shape. Values in r²SCAN, PBEsol, LDA and HSE06 are each relaxed again in that functional, on its own lattice. Gaps are between the last filled and the first empty level on four k-points that include Γ, after a search for lower electronic states. Optical permittivities and Born charges are by perturbation theory, on k-points that our DFT code refines. The ions' harmonic response, the stiffness and the Berry phases are by finite differences on a shifted 2×2×2 k-mesh, and in HSE06 on those four points.", "definitions": "Permittivities are relative and at fixed strain, stiffnesses are at fixed field, and piezoelectric constants are the proper ones. All are those of one domain, with no part from moving walls, hopping defects or a change of phase. Axis 3 is c, from a cation to the anion that it bonds along c, and the tensors are averaged about it. d33f = e33/C33 and e31f = e31 − e33·C13/C33 are a clamped film's, kt² = e33²/(e33² + ε₀·ε33·C33), and the sound speed is the longitudinal one at open circuit. The effective polar frequency is that at which one vibration with all the Born charges' strength would give the ions' part of the permittivity. The shifts are means along axis 3, for a field or a strain along it, and linearity is tested only there. Coordinations are Hoppe's effective ones.", "known_errors": ["Mean errors of r²SCAN+rVV10 against measurements at room temperature, with marks that were set beforehand: undoped wurtzites' stiffness, 5% on 15 values (mark 10%); undoped wurtzites' piezoelectric constants, 17% on 6 values (mark 20%); undoped wurtzites' static permittivity, 8% on 5 values (mark 15%); d33 in wurtzite alloys other than AlScN, 57% on 4 values (mark 30%), which misses; their gain in d33, 37% on 6 changes with doping (mark 50%); wurtzites' optical permittivity, 12% on 11 values (mark 10%) and 37% on 5 changes with doping (mark 50%), which misses.", "For GaN alone, the sizes were off by these amounts: static permittivity +0 to +1% (2 values); stiffness −2 to +5% (5 values); optical permittivity +1% (1 value).", "Most alloys' measured values are films' or resonators', and laboratories differ by up to about half, so that error may not all be the method's. Strained films, GaN's piezoelectric constants and hosts other than AlN, GaN and ZnO weren't checked against measurements.", "Against denser k-meshes, in three alloys, the semilocal permittivities, stiffnesses and e33 moved by 0.2% at most, and the shears' e by under 2%.", "In 8 polar cells VASP, along our DFT code's patterns of shifts, differed on average by 12.6% in the ions' part of ε33, 1.2% in e33 and 0.3% in C33.", "In 12 nitride alloys, the standard deviation between two or three quasi-random arrangements was 0 to 8% in e33, 1 to 12% in d33f and 0 to 5% in ε33."], "phases": {"wurtzite": {"static_permittivity_33": {"r²SCAN+rVV10": 18.32, "r²SCAN": 18.56, "PBEsol": 19.79, "LDA": 19.17, "HSE06": 18.13}, "static_permittivity_11": {"r²SCAN+rVV10": 11.91, "r²SCAN": 12.16, "PBEsol": 12.35, "LDA": 11.99, "HSE06": 12.06}, "optical_permittivity_33": {"r²SCAN+rVV10": 6.05, "r²SCAN": 6.02, "PBEsol": 6.67, "LDA": 6.59, "HSE06": 5.68}, "optical_permittivity_11": {"r²SCAN+rVV10": 5.86, "r²SCAN": 5.82, "PBEsol": 6.42, "LDA": 6.36, "HSE06": 5.5}, "e33_C_per_m2": {"r²SCAN+rVV10": 1.78, "r²SCAN": 1.84, "PBEsol": 1.71, "LDA": 1.69, "HSE06": 1.88}, "e31_C_per_m2": {"r²SCAN+rVV10": -0.33, "r²SCAN": -0.21, "PBEsol": -0.4, "LDA": -0.46, "HSE06": -0.15}, "e15_C_per_m2": {"r²SCAN+rVV10": -0.09, "r²SCAN": -0.02, "PBEsol": -0.13, "LDA": -0.16, "HSE06": 0.01}, "d33_pm_per_V": {"r²SCAN+rVV10": 10.5, "r²SCAN": 10.5, "PBEsol": 11.3, "LDA": 10.7, "HSE06": 10.7}, "d31_pm_per_V": {"r²SCAN+rVV10": -3.9, "r²SCAN": -3.6, "PBEsol": -4.4, "LDA": -4.3, "HSE06": -3.6}, "d15_pm_per_V": {"r²SCAN+rVV10": -1.0, "r²SCAN": -0.2, "PBEsol": -1.6, "LDA": -1.9, "HSE06": 0.1}, "d33f_pm_per_V": {"r²SCAN+rVV10": 6.89, "r²SCAN": 7.27, "PBEsol": 7.08, "LDA": 6.55, "HSE06": 7.49}, "e31f_C_per_m2": {"r²SCAN+rVV10": -1.15, "r²SCAN": -1.03, "PBEsol": -1.22, "LDA": -1.28, "HSE06": -0.99}, "thickness_coupling_kt2_percent": {"r²SCAN+rVV10": 7.0, "r²SCAN": 7.5, "PBEsol": 6.5, "LDA": 6.1, "HSE06": 8.1}, "C33_GPa": {"r²SCAN+rVV10": 258, "r²SCAN": 253, "PBEsol": 242, "LDA": 258, "HSE06": 251}, "C11_GPa": {"r²SCAN+rVV10": 269, "r²SCAN": 260, "PBEsol": 261, "LDA": 277, "HSE06": 254}, "C12_GPa": {"r²SCAN+rVV10": 135, "r²SCAN": 127, "PBEsol": 133, "LDA": 143, "HSE06": 123}, "C13_GPa": {"r²SCAN+rVV10": 119, "r²SCAN": 114, "PBEsol": 117, "LDA": 125, "HSE06": 113}, "C44_GPa": {"r²SCAN+rVV10": 89, "r²SCAN": 89, "PBEsol": 84, "LDA": 87, "HSE06": 90}, "sound_speed_along_c_km_per_s": {"r²SCAN+rVV10": 6.25, "r²SCAN": 6.23, "PBEsol": 6.04, "LDA": 6.14, "HSE06": 6.23}, "gap_eV": {"r²SCAN+rVV10": 2.54, "r²SCAN": 2.58, "PBEsol": 2.06, "LDA": 2.14, "HSE06": 3.34}, "lattice_constants_A": {"r²SCAN+rVV10": [3.224, 4.986], "r²SCAN": [3.232, 5.0], "PBEsol": [3.225, 4.982], "LDA": [3.196, 4.937], "HSE06": [3.236, 4.984]}, "what_explains_them_in_r²SCAN+rVV10": {"c_over_a": 1.546, "mean_u": 0.3967, "least_and_most_buckling_of_a_column_A": [0.06, 0.76], "volume_per_cation_site_A3": 22.44, "density_g_per_cm3": 7.085, "by_element": {"Ga": {"coordination": 3.9, "bond_A": 1.946, "bader_charge_e": 1.64, "born_charge_11_33_e": [2.7, 2.83], "shift_against_N_pm_per_MV_per_cm": 0.37, "shift_against_N_pm_per_percent_of_strain": 0.95}, "Be": {"coordination": 3.5, "bond_A": 1.771, "bader_charge_e": 1.73, "born_charge_11_33_e": [1.91, 1.82], "shift_against_N_pm_per_MV_per_cm": 0.44, "shift_against_N_pm_per_percent_of_strain": -0.03}, "Hf": {"coordination": 4.2, "bond_A": 2.066, "bader_charge_e": 2.35, "born_charge_11_33_e": [3.68, 4.53], "shift_against_N_pm_per_MV_per_cm": 0.66, "shift_against_N_pm_per_percent_of_strain": 1.95}, "N": {"coordination": 3.7, "bond_A": 1.919, "bader_charge_e": -1.84, "born_charge_11_33_e": [-2.75, -3.0]}}, "largest_shear_stress_that_the_held_shape_leaves_GPa": 0.7, "effective_polar_frequency_11_33_per_cm": [514, 388], "ions'_part_of_the_permittivity_33": {"linear": 12.27, "between fields of ±1 MV/cm": 12.28}, "with_the_ions_clamped": {"e33_C_per_m2": -0.74, "C33_GPa": 416}, "ions'_part_of_e33_C_per_m2": {"linear": 2.51, "between strains of ±0.5%": 2.51}}}}, "changes": {"from": "GaN, stress-free", "the wurtzite phase's static permittivity along c": {"r²SCAN+rVV10": 7.78, "r²SCAN": 7.93, "PBEsol": 8.6, "LDA": 8.47, "HSE06": 7.85, "methods_agree_on_the_sign": "yes"}, "the wurtzite phase's e33, in C/m²": {"r²SCAN+rVV10": 0.99, "r²SCAN": 1.11, "PBEsol": 0.96, "LDA": 0.88, "HSE06": 1.11, "methods_agree_on_the_sign": "yes"}, "the wurtzite phase's d33 with its plane clamped, in pm/V": {"r²SCAN+rVV10": 4.93, "r²SCAN": 5.45, "PBEsol": 5.12, "LDA": 4.57, "HSE06": 5.57, "methods_agree_on_the_sign": "yes"}, "the wurtzite phase's thickness coupling kt², in %": {"r²SCAN+rVV10": 5.4, "r²SCAN": 6.1, "PBEsol": 5.0, "LDA": 4.4, "HSE06": 6.5, "methods_agree_on_the_sign": "yes"}, "the wurtzite phase's C33, in GPa": {"r²SCAN+rVV10": -146, "r²SCAN": -146, "PBEsol": -140, "LDA": -151, "HSE06": -150, "methods_agree_on_the_sign": "yes"}}, "r²SCAN+rVV10_structure_of_the_wurtzite_phase": {"cell_A": [[9.672, 0.0, 0.0], [0.0, 11.169, 0.0], [0.0, 0.0, 9.971]], "fractional_positions": {"Ga": "0.0079 0.0056 0.0143; 0.1699 0.2465 0.0149; 0.0091 0.0043 0.4971; 0.1658 0.2381 0.5027; 0.0119 0.1678 0.7544; 0.1886 0.4075 0.7499; 0.0074 0.6744 0.2484; 0.0010 0.4936 0.5122; 0.0002 0.6591 0.7501; 0.3158 0.1605 0.2541; 0.4915 0.4012 0.2505; 0.4929 0.2380 0.5273; 0.4812 0.9275 0.2464; 0.4764 0.9501 0.7626; 0.8379 0.2355 0.0038; 0.6641 0.9992 0.4993; 0.8370 0.2401 0.5033; 0.6696 0.1650 0.7583; 0.8292 0.4066 0.7555; 0.6598 0.4945 0.9960; 0.8475 0.9238 0.2463; 0.6659 0.4895 0.5131; 0.8346 0.7483 0.4974; 0.6739 0.6534 0.7640", "Be": "0.0136 0.1605 0.2597; 0.1718 0.3972 0.2656; 0.1676 0.9377 0.2542; 0.1759 0.9664 0.7649; 0.3222 0.0112 0.0074; 0.3185 0.0156 0.5128; 0.3110 0.1576 0.7592; 0.4995 0.4233 0.7576; 0.3398 0.4959 0.9664; 0.3318 0.6487 0.7366; 0.6652 0.9945 0.0092; 0.8382 0.7587 0.0091", "Hf": "0.0138 0.4992 0.9898; 0.1619 0.7667 0.9658; 0.1677 0.7673 0.5168; 0.4877 0.2476 0.9583; 0.5007 0.7591 0.9624; 0.3221 0.6608 0.2097; 0.3312 0.4915 0.4797; 0.5029 0.7569 0.5192; 0.6599 0.1591 0.2367; 0.8483 0.4084 0.2492; 0.6717 0.6691 0.2292; 0.8373 0.9165 0.7589", "N": "0.0129 0.0102 0.2056; 0.1532 0.2536 0.2067; 0.9984 0.1650 0.4358; 0.1513 0.4046 0.4432; 0.0153 0.9997 0.6962; 0.1775 0.2447 0.6956; 0.0037 0.1692 0.9450; 0.1941 0.4144 0.9440; 0.0184 0.5048 0.1934; 0.1566 0.7694 0.1840; 0.0015 0.6633 0.4480; 0.1781 0.9315 0.4363; 0.0022 0.4900 0.7093; 0.1817 0.7323 0.7227; 0.9797 0.6756 0.9439; 0.1748 0.9413 0.9302; 0.3169 0.0005 0.1828; 0.4837 0.2460 0.1753; 0.3353 0.1599 0.4485; 0.5127 0.3994 0.4472; 0.3176 0.0141 0.6856; 0.4997 0.2561 0.7240; 0.3150 0.1543 0.9348; 0.4910 0.4332 0.9340; 0.3203 0.4824 0.2439; 0.4993 0.7600 0.1828; 0.3336 0.6776 0.4382; 0.4940 0.9228 0.4458; 0.3467 0.5040 0.6904; 0.4907 0.7404 0.7305; 0.3278 0.6485 0.9867; 0.4978 0.9391 0.9521; 0.6654 0.9856 0.1875; 0.8473 0.2353 0.1986; 0.6633 0.1652 0.4461; 0.8340 0.4134 0.4533; 0.6581 0.0008 0.6942; 0.8367 0.2431 0.6973; 0.6740 0.1491 0.9581; 0.8297 0.4069 0.9553; 0.6622 0.4863 0.1938; 0.8465 0.7563 0.1873; 0.6686 0.6599 0.4408; 0.8353 0.9150 0.4481; 0.6615 0.4911 0.7053; 0.8318 0.7389 0.6914; 0.6871 0.6678 0.9643; 0.8301 0.9122 0.9581"}}, "run_times": ["one phase's search with PET-MAD, and its r²SCAN+rVV10 relaxations in our DFT code, 2 runs (96 atoms): 314 to 399 s each on 8 vCPUs (AMD EPYC, Intel Xeon).", "r²SCAN+rVV10 relaxations and responses to fields and strains, for 1 phase, in our DFT code (96 atoms): 4,288 s on 16 vCPUs (AMD EPYC).", "the phases relaxed again in r²SCAN, in our DFT code, with steps from PET-MAD (96 atoms): 82 s on 8 vCPUs (Intel Xeon).", "r²SCAN relaxations and responses to fields and strains, for 1 phase, in our DFT code (96 atoms): 2,026 s on 16 vCPUs (AMD EPYC).", "the phases relaxed again in PBEsol, in our DFT code, with steps from PET-MAD (96 atoms): 75 s on 8 vCPUs (Intel Xeon).", "PBEsol relaxations and responses to fields and strains, for 1 phase, in our DFT code (96 atoms): 2,215 s on 16 vCPUs (Intel Xeon).", "the phases relaxed again in LDA, in our DFT code, with steps from PET-MAD (96 atoms): 36 s on 8 vCPUs (AMD EPYC).", "LDA relaxations and responses to fields and strains, for 1 phase, in our DFT code (96 atoms): 1,252 s on 16 vCPUs (AMD EPYC).", "HSE06 relaxations and responses to fields and strains, for 1 phase, in our DFT code (96 atoms): 12,954 s on 16 vCPUs (AMD EPYC)."]}